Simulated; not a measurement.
{"formula": "Ag2HgGeTe3Se", "space_group": "Cm", "property": "surface energy and band edges", "of": {"face": "(0 1 0)", "termination": "AgTe, with HgGeTeSe at 2.03 Å beneath it as cut"}, "method": {"name": "r²SCAN+rVV10 on a slab", "program": "dft"}, "notes": ["The cut breaks 7.4 Ag–Te (2.72 to 2.78 Å) and 3.7 Hg–Te (2.82 Å) bonds per nm², for the two new faces together.", "The slab is bare and stoichiometric. A learned potential (PET-OMat) chose its cut and starting positions, from which r²SCAN+rVV10 relaxed it, with its middle held.", "The values leave out spin–orbit coupling.", "The remaining notes are on the crystal's structure and ground state.", "The ground state's two gaps alone don't show whether spin–orbit coupling has inverted the bands.", "r²SCAN+rVV10 puts Cu's and Ag's filled d levels too high, so such a compound's gap is typically 0.6 to 1.1 eV too narrow, and can close.", "With spin–orbit coupling a gap in r²SCAN+rVV10 is usually too narrow, unless the bands are inverted, so it needn't be nearer the real one than the gap without."], "caution": "Some of these results are doubtful; see the notes after them.", "structure": {"cell": {"a": 8.814, "b": 8.83, "c": 7.515, "beta": 125.11}, "sites": [["Ag", "4b", 0, 0.2282, 0], ["Hg", "2a", 0.5667, 0, 0.4969], ["Ge", "2a", 0.0344, 0, 0.4705], ["Te", "2a", 0.6693, 0, 0.2061], ["Te", "4b", 0.1261, 0.2315, 0.7309], ["Se", "2a", 0.1574, 0, 0.2616]], "relaxed_in": "r²SCAN+rVV10", "starting_structure": "a calculated one from the Open Quantum Materials Database", "slab": {"atoms": 40, "thickness_A": 22.1, "surface_cell": {"a": 7.52, "b": 7.61, "gamma": 108.7}}}, "values": {"surface_energy_J_per_m2": null, "ionisation_energy_eV": null, "electron_affinity_eV": null}, "ground_state": {"method": "r²SCAN+rVV10", "program": "dft", "energy_above_hull_meV_per_atom": 27, "magnetic_order": "none"}, "notes_on_the_results": {"notes": ["More than 3.5 Å below the face, neighbouring atoms move 0.5 Å against each other as the slab relaxes, so it may no longer be a piece of this crystal. So its figures are unreliable, and none is given as a value.", "The remaining notes are on the crystal's structure and ground state.", "The crystal's relaxation moved far from the starting structure."], "on_the_method": {"known_error": "None applies, since it gives no value."}}, "run_times": {"this_property": ["The learned potential PET-OMat, first guess at the structure, which DFT may not use (8 atoms): 6 s on 4 vCPUs (AMD EPYC).", "The learned potential PET-OMat, screening and relaxations of candidate slabs, 4 runs (at most 128 atoms): from 53 s (1 face) to 2.9 min (13 faces) on 16 vCPUs, summing to 5.6 min.", "r²SCAN+rVV10 single point, 27 runs: from 34 s (16 atoms, 84 k-points) to 6.4 min (64 atoms, 40 k-points, cell with vacuum) on 16 vCPUs (AMD EPYC), summing to 55 min.", "r²SCAN+rVV10 single point, 2 runs (8 atoms): 26 s (128 k-points) and 33 s (150 k-points) on 4 vCPUs (AMD EPYC).", "r²SCAN+rVV10 relaxation in a fixed cell, 8 runs (cell with vacuum): from 63 s (24 atoms, 9 k-points, 8 steps) to 4.3 min (64 atoms, 8 k-points, 10 steps) on 16 vCPUs (AMD EPYC), summing to 19 min.", "r²SCAN+rVV10 single point with band energies, 4 runs (cell with vacuum): from 1.9 min (40 atoms, 16 k-points, bands at 20 k-points) to 4.5 min (64 atoms, 15 k-points, bands at 17 k-points) on 16 vCPUs (AMD EPYC), summing to 15 min.", "r²SCAN+rVV10 single point with band energies (8 atoms, 75 k-points, bands at 1 k-point): 15 s on 4 vCPUs (AMD EPYC).", "HSE06 single point with band energies, 2 runs (8 atoms, 75 k-points): 52 s (bands at 2 k-points) and 63 s (bands at 5 k-points) on 16 vCPUs (AMD EPYC).", "HSE06 single point (8 atoms, 75 k-points): 1.9 min on 16 vCPUs (AMD EPYC).", "HSE06 single point (48 atoms, 6 k-points, cell with vacuum): 48 min on 32 vCPUs (AMD EPYC).", "Together these used 52 vCPU-hours.", "These runs were for 6 cuts of its faces together."]}}